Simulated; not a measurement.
{"title": "SF₆ breaking its S–F bond, on bare TiN(111), ending in Ti", "sort": "an etchant's dissociation", "process": "chemical etching, by neutral molecules or atoms in a vacuum, with no ions, light or solvent", "equation": "the surface + SF₆(g) → 6 F (each on 3 Ti) + S (on 3 Ti)", "notation": "A star marks an atom that is bound to the rest of the solid, a dot a dangling bond, and (g) one molecule or atom in the gas.", "surface": "bare TiN(111), ending in Ti.", "molecules": ["SF₆, sulfur hexafluoride"], "series": [{"series": "A molecule breaks one of its bonds on a bare surface (the surface: bare TiN(111), ending in Ti)", "what_changes": "the etchant", "here": "SF₆"}, {"series": "A molecule breaks one of its bonds on a bare surface (the etchant: SF₆)", "what_changes": "the surface and its site", "here": "bare TiN(111), ending in Ti"}], "method": {"slab": "The slab was cut from the bulk crystal, with 7 atomic layers, of which 4 are Ti. The lowest 3 are held at the bulk's places. A held layer of O covers its back. For this record DFT relaxed all but the 48 held atoms of the slab's 96 (Ti₄₈N₃₆O₁₂), in a periodic cell of 10.35 by 10.35 Å at 120° (0.93 nm²) that is 27.5 Å high.", "dft": "Plane-wave PAW DFT, with a cutoff of 570 eV (around which the plane waves fade out), a 3×3 mesh of k-points shifted from Γ by 0.5 and 0.5 of a step, Gaussian smearing of 0.2 eV and a dipole correction. Each gas is one molecule in a box, at the same cutoff. Structures were converged on r²SCAN+rVV10's own forces, to 0.03 eV/Å unless a doubt says otherwise, by our optimiser, in which a learned potential only chooses the next point. Each energy is then a single point with a search for lower electronic states, magnetic ones included. The values in rev-vdW-DF2 and RPBE are such single points on r²SCAN+rVV10's structures, and not those methods' own minima or saddles. RPBE has no dispersion term, so can put a state that dispersion binds, as it does a large adsorbed molecule, far too high.", "search": "Paths were searched with the potential PET-MAD (PET-MAD-S 1.6, learned from r²SCAN without spin), with D3(BJ) added. From 2 choices of reacting atoms it relaxed 94 poses with the bonds half made, tried to climb from 3 of them to saddles, and drove the bonds from 10 other starts, and found 12 paths, repeats included. The choices were of these sorts: with only F drawn to Ti; with F drawn to Ti and S to Ti. 2 of the lowest paths were then tried in DFT. The record gives one that runs downhill from the gas if there is one, and otherwise the lowest, preferring those without side reactions. A lower path, or another reaction altogether, may exist. Any barrier between the gas and the path's start wasn't searched for in DFT. Beside those counts, a second search from 20 new starts, with another learned potential, offered DFT one further path. The lowest product was sought from poses of the whole gas, and then by 783 relaxations in another learned potential, with the fragments set down at random sites or as in like cases' products. DFT relaxed none of the forms that those searches gave.", "zero_point_terms": "They are harmonic, from the vibrations of 11 atoms at and around the reacting bonds, with all the others held.", "warnings": "The optimiser's points go through the program's interface for dynamics, which can warn of a trajectory's energy whenever the search jumps to an unrelated structure. A real change of electronic state at a given structure shows against its single point, and is then listed as a doubt."}, "known_errors": ["This sort of step hasn't been checked against measurements. Where 17 saddles from the same search were set against experiments, mostly for small molecules on silicon and metals, r²SCAN+rVV10's energy from the gas was off by 0.38 eV on average (70% of their mean size), and too low in 16. In a related check of 14 measured bonds of H, O, Cl and I atoms to metals, r²SCAN+rVV10 overbound by a mean 12% (28% in the four with a halogen), where RPBE erred by 5%.", "In a random 44 steps with a whole barrier, a harder search from another seed moved that by a mean 0.04 eV (3%), and lowered no highest saddle by over 0.05 eV, but in two it found only a barrier 0.3 or 0.5 eV (5 or 48%) higher. Of eight with a partial or stray path, it lowered one by 1.05 eV (75% of those barriers' mean). Of 11 with no barrier, it gave a saddle in one. ", "Energies are electronic ones, extrapolated to no smearing, with no zero-point, thermal or entropy terms and no spin–orbit coupling. They hold for this slab and coverage, and the slab's size wasn't varied for this case."], "doubts": ["Some of these results are doubtful; see the notes after them."], "reacting_bonds": {"mechanism_searched": "One S–F bond parts. The halves were drawn towards open atoms of the surface, but are free to end anywhere, or to part further.", "site_and_mechanism": "with only F drawn to Ti", "bonds_to_break": ["F98–S97"], "pairs_that_the_search_drew_together": ["Ti73–F98"]}, "outcome": "No barrier was found along this path. DFT followed it downhill to the reacted state. It starts 0.21 eV below the reactants apart, with the gas's nearest atom 2.6 Å from one of the surface's. That took a rough scan of the bonds' lengths out of a shallow minimum, which rose by no more than 0.01 eV. A separate search gave no usable product with just one of the gas's bonds parted.", "values": [{"quantity": "barrier from the path's start to its end", "definition": "No saddle was found, in r²SCAN+rVV10. The other methods didn't test that.", "eV": {"r²SCAN+rVV10": 0.0}}, {"quantity": "adsorption energy", "definition": "The energy of the path's start less that of the reactants apart. It's negative where the gas binds, before it reacts. Only places near the reacting sites were searched.", "eV": {"r²SCAN+rVV10": -0.21, "rev-vdW-DF2": -0.19, "RPBE": 0.17}, "agreement": "The slab's 2 methods with dispersion agree on the sign, and span 0.02 eV, or 10% of r²SCAN+rVV10's value. RPBE, without dispersion, has the opposite sign to r²SCAN+rVV10.", "zero_point_term_to_add_eV": {"r²SCAN+rVV10": -0.02}}, {"quantity": "reaction energy", "definition": "The energy of the path's end less that of the reactants apart. It's negative where the step releases energy. The product is the minimum in which this path ends, and may not be the lowest.", "eV": {"r²SCAN+rVV10": -24.75, "rev-vdW-DF2": -24.07, "RPBE": -21.76}, "agreement": "The slab's 2 methods with dispersion agree on the sign, and span 0.68 eV, or 3% of r²SCAN+rVV10's value. RPBE, without dispersion, has the same sign as r²SCAN+rVV10.", "zero_point_term_to_add_eV": {"r²SCAN+rVV10": -0.17}}], "notes": ["A separate search over sites and conformers found no product of this equation alone that lies more than 0.05 eV below this path's.", "DFT's first path had no barrier, and ended on the surface, before anything left, at -24.75 eV from the reactants apart in r²SCAN+rVV10. It then tried the proposed paths whose products the potential put lower. That gave a path whose saddles and end reach -19.32 eV, and whose end, which may be no minimum or may have reacted further, lies at -19.32 eV. It was less sound or not clearly better, so this record gives the first. The first's end lies at -24.75 eV.", "rev-vdW-DF2's values are less sure, since the program warned of the path's start (unconfirmed state).", "RPBE's values are less sure, since the program warned of the path's start (unconfirmed state)."], "states": {"about": "All of these are r²SCAN+rVV10's, unless a key names another method. An atom's number is its place in the cell, and a bonded neighbour is any atom within about 1.3 times the sum of the covalent radii, which at a saddle can be a mere contact. Energies count from the surface before the step, with any arriving gas far away. Atoms' moments are Hirshfeld's. Where a molecule has no bound empty level, its LUMO is a state of its box. A d band's centre is taken from 10 eV below the Fermi level to 5 eV above. The dipole is the whole cell's, and is positive where its positive end is on top.", "in_order": [{"state": "the surface before the step", "is": "a minimum", "bonded_neighbours_Å": {"Ti73": "N70 2.06, N72 2.06, N61 2.06"}, "bader_charges_e": {"Ti73": 1.04}, "moments_muB": {"cell": 9.3, "Ti73": 0.79}, "work_function_eV": 4.57, "d_band_centres_from_the_fermi_level_eV": {"Ti73": 0.89}, "cell's_moment_by_method_muB": {"r²SCAN+rVV10": 9.3, "rev-vdW-DF2": 7.4, "RPBE": 8.1}, "dipole_e_Å": 0.73}, {"state": "the arriving gas", "is": "a molecule of SF₆", "lengths_Å": {"F98–S97": 1.57}, "bonded_neighbours_Å": {"S97": "F99 1.57, F103 1.57, F101 1.57, F102 1.57, F98 1.57, F100 1.57", "F98": "S97 1.57"}, "bader_charges_e": {"S97": 4.15, "F98": -0.69}, "homo_lumo_gap_eV": {"r²SCAN+rVV10": 8.23}}, {"state": "the path's start", "is": "a minimum", "energy_eV": -0.21, "lengths_Å": {"F98–S97": 1.63, "Ti73–F98": 2.57}, "bonded_neighbours_Å": {"Ti73": "N72 2.07, N70 2.07, N61 2.07", "S97": "F103 1.57, F100 1.57, F102 1.57, F101 1.58, F99 1.58, F98 1.63", "F98": "S97 1.63"}, "bader_charges_e": {"Ti73": 1.15, "S97": 4.06, "F98": -0.73, "sum over the atoms from the gas": -0.14}, "moments_muB": {"cell": 9.25, "Ti73": 0.83, "S97": 0.01, "F98": 0.05}, "work_function_eV": 4.21, "dipole_e_Å": 0.91}, {"state": "the path's end", "is": "a minimum", "energy_eV": -24.75, "lengths_Å": {"F98–S97": 5.11, "Ti73–F98": 2.13}, "bonded_neighbours_Å": {"Ti73": "N70 2.03, N72 2.03, N61 2.05, F102 2.11, F98 2.13, F100 2.15", "S97": "Ti77 2.37, Ti81 2.37, Ti74 2.49", "F98": "Ti82 2.12, Ti73 2.13, Ti84 2.14"}, "bader_charges_e": {"Ti73": 1.81, "S97": -1.11, "F98": -0.8, "sum over the atoms from the gas": -5.92}, "work_function_eV": 4.6, "dipole_e_Å": 0.7, "other_bonds_since_the_reactants": "Ti73–F100, Ti73–F102, Ti74–S97, Ti74–F100, Ti74–F103, Ti75–F101, Ti75–F103, Ti76–F101 and 12 more formed, and S97–F99, S97–F100, S97–F101, S97–F102 and S97–F103 parted"}]}, "structures": {"about": "Positions in Å of the reacting groups and the atoms that hold them, with the vacuum along +z. The minima and saddles are r²SCAN+rVV10's. The slab is periodic in its plane, so two bonded atoms may be printed a cell apart.", "the path's start": "N61 -3.45 8.96 13.09; N70 -6.03 7.47 13.09; N72 -3.45 5.98 13.09; Ti73 -4.31 7.47 14.24; Ti74 -4.31 10.46 14.21; Ti75 -1.72 2.99 14.21; Ti76 -1.72 5.97 14.21; Ti77 -1.72 8.97 14.20; Ti78 -4.31 13.44 14.21; Ti81 -1.72 11.95 14.21; Ti82 -6.90 5.97 14.21; Ti83 -6.91 8.96 14.20; Ti84 -4.31 4.47 14.20; S97 -4.28 7.02 18.24; F98 -4.30 7.76 16.79; F99 -0.16 14.94 17.71; F100 -5.45 7.97 18.71; F101 -3.11 6.09 17.74; F102 -3.22 8.08 18.73; F103 -4.26 6.32 19.65", "the path's end": "N61 -3.43 8.95 13.10; N70 -6.05 7.49 13.08; N72 -3.44 5.95 13.09; Ti73 -4.33 7.44 14.15; Ti74 -4.25 10.46 14.22; Ti75 -1.78 2.97 14.21; Ti76 -1.66 5.99 14.19; Ti77 -1.71 8.96 14.23; Ti78 -4.32 13.51 14.21; Ti81 -1.71 11.92 14.21; Ti82 -6.94 6.00 14.20; Ti83 -6.93 8.97 14.19; Ti84 -4.31 4.43 14.19; S97 -2.44 10.45 15.92; F98 -5.19 5.95 15.41; F99 -2.57 13.49 15.41; F100 -5.25 8.92 15.41; F101 -2.56 4.53 15.42; F102 -2.63 7.37 15.40; F103 -5.24 11.99 15.40"}, "notes_on_the_results": {"doubts": ["This slab's lowest state is magnetic in r²SCAN+rVV10, and more weakly so in RPBE, which wasn't checked against a measurement.", "By the path's end, S97–F99, S97–F100, S97–F101, S97–F102 and S97–F103 parted too. The search didn't ask for that, and the energies include it.", "The program warned of the electronic state or energy of the path's start (unconfirmed state)."]}, "run_times": ["search for the step's paths with the learned potential PET-MAD and D3(BJ) (103 atoms): 1,158 s on 16 vCPUs (Intel Xeon).", "starts for a second search with the learned potential PET-MAD and D3(BJ) (103 atoms): 477 s on 8 vCPUs (AMD EPYC).", "searches for saddles and their ends with a learned potential, and not DFT (103 atoms): 250 s on one shared H100.", "single points on a second search's paths with the learned potential PET-MAD and D3(BJ) (103 atoms): 32 s on 4 vCPUs (AMD EPYC).", "r²SCAN+rVV10 relaxation, with the learned potential PET-MAD choosing the steps, 3 runs (96 to 103 atoms): 794 to 1,339 s each on 32 vCPUs (AMD EPYC, Intel Xeon).", "r²SCAN+rVV10 single point, with a search for lower electronic states, 7 runs (96 to 103 atoms): 731 to 1,833 s each on 32 vCPUs (AMD EPYC, Intel Xeon).", "r²SCAN+rVV10 relaxation of a molecule in the DFT code, with the learned potential PET-MAD choosing the steps (7 atoms): 19 s on 8 vCPUs (AMD EPYC).", "r²SCAN+rVV10 single point of a molecule in the DFT code, with a search for lower electronic states (7 atoms): 17 s on 8 vCPUs (AMD EPYC).", "r²SCAN+rVV10 search for saddles and their ends in the DFT code, with the learned potential PET-MAD choosing the steps, 2 runs (103 atoms): 4,230 to 49,348 s each on 32 vCPUs (AMD EPYC).", "search for the lowest product with the learned potential PET-MAD and D3(BJ) (103 atoms): 202 s on 16 vCPUs (AMD EPYC).", "first guesses at the step's saddles with the learned potential PET-MAD and D3(BJ) (103 atoms): 222 s on 16 vCPUs (Intel Xeon).", "relaxations with a learned potential, and not DFT (103 atoms): 74 s on one shared H100.", "rev-vdW-DF2 single point of a molecule in the DFT code, with a search for lower electronic states (7 atoms): 13 s on 8 vCPUs (AMD EPYC).", "RPBE single point of a molecule in the DFT code, with a search for lower electronic states (7 atoms): 8 s on 8 vCPUs (AMD EPYC).", "rev-vdW-DF2 single point, with a search for lower electronic states (96 atoms): 398 s on 32 vCPUs (AMD EPYC).", "RPBE single point, with a search for lower electronic states (96 atoms): 1,252 s on 32 vCPUs (Intel Xeon).", "rev-vdW-DF2 single points on 2 structures in the DFT code, with a search for lower electronic states, 2 runs (103 atoms): 1,058 to 1,599 s each on 32 vCPUs (Intel Xeon 6975P-C, Intel Xeon Platinum 8488C).", "RPBE single points on 2 structures in the DFT code, with a search for lower electronic states, 2 runs (103 atoms): 1,031 to 2,380 s each on 32 vCPUs (AMD EPYC 9755, Intel Xeon).", "r²SCAN+rVV10 force constants by finite differences in the DFT code (103 atoms): 2,868 s on 16 vCPUs (Intel Xeon).", "r²SCAN+rVV10 force constants by finite differences in the DFT code (7 atoms): 94 s on 8 vCPUs (AMD EPYC).", "r²SCAN+rVV10 force constants by finite differences in the DFT code, 5 runs (96 to 103 atoms): 1,484 to 5,172 s each on 32 vCPUs (AMD EPYC, Intel Xeon)."]}